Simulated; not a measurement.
{"formula": "C7H6CuIN4", "space_group": "P-1", "property": "band gap", "method": {"name": "HSE06, without phonons or spin–orbit coupling, but for the values that name the coupling", "program": "dft", "known_error": "In our tests on 80 compounds of Cu or Ag, HSE06 missed the measured gap by 0.35 eV on average, and was usually too narrow."}, "notes": ["The change that spin–orbit coupling makes to the gap is from HSE06 made self-consistent with it.", "Coordinates of k are in the reciprocal axes of the conventional cell.", "The remaining notes are on the crystal's structure and ground state.", "r²SCAN binds monovalent Cu in halides too weakly against divalent Cu and the metal, by 0.3 to 0.5 eV for each Cu atom in our tests against measurement. So it makes the real CuCl, CuBr and CuI unstable, and halides with less Cu too stable."], "structure": {"cell": {"a": 7.737, "b": 8.047, "c": 8.668, "alpha": 104.62, "beta": 98.26, "gamma": 118.34}, "sites": [["Cu", "2i", 0.1412, 0.1001, 0.4326], ["C", "2i", 0.0039, 0.6531, 0.8909], ["C", "2i", 0.1032, 0.1735, 0.9139], ["C", "2i", 0.1483, 0.3159, 0.068], ["C", "2i", 0.199, 0.7692, 1.0082], ["C", "2i", 0.2338, 0.9081, 0.1593], ["C", "2i", 0.3559, 0.5071, 0.7046], ["C", "2i", 0.4393, 0.5948, 0.3208], ["N", "2i", 0.0852, 0.9366, 0.1987], ["N", "2i", 0.3489, 0.4252, 0.1825], ["N", "2i", 0.3725, 0.358, 0.6052], ["N", "2i", 0.48, 0.3592, 0.165], ["H", "2i", 0.0284, 0.4556, 0.2295], ["H", "2i", 0.2193, 0.1458, 0.8803], ["H", "2i", 0.2199, 0.5147, 0.6769], ["H", "2i", 0.3255, 0.7551, 0.9824], ["H", "2i", 0.3846, 1.0004, 0.2529], ["H", "2i", 0.3688, 0.6789, 0.3625], ["I", "2i", 0.1774, 0.846, 0.5715]], "relaxed_in": "r²SCAN+rVV10", "starting_structure": "a measured one from the Crystallography Open Database"}, "values": {"band_gap_eV": 2.48, "gap_type": "indirect", "valence_top_at": "zone-boundary point k = (0, 0, 0.5)", "conduction_bottom_at": "Γ", "least_direct_gap_eV": 2.52, "least_direct_gap_at": "Γ", "band_gap_with_spin_orbit_eV": 2.43, "least_direct_gap_with_spin_orbit_eV": 2.46}, "ground_state": {"method": "r²SCAN+rVV10", "program": "dft", "energy_above_hull_meV_per_atom": 237, "band_gap_eV": 1.44, "band_gap_with_spin_orbit_eV": 1.41, "magnetic_order": "none"}, "notes_on_the_results": {"notes": ["The remaining notes are on the crystal's structure and ground state.", "Its volume ends 7% smaller than in the measured structure from which it began. The calculation leaves out thermal and zero-point expansion."]}, "run_times": {"this_property": ["HSE06 single point with band energies (38 atoms, 48 k-points, bands at 4 k-points): 45 s on 32 vCPUs (AMD EPYC).", "HSE06 single point with band energies (38 atoms, 8 k-points, bands at 1 k-point): 16 s on 16 vCPUs (AMD EPYC).", "HSE06+SOC single point with band energies (38 atoms, 8 k-points, bands at 1 k-point): 62 s on 32 vCPUs (AMD EPYC).", "Together these used 61 vCPU-minutes."]}}